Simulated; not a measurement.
{"series": "β-Hydride elimination from OiPr in MMe2(OiPr), in the gas", "what_changes": "the central atom, M", "about": "These values are gathered from the members' own records, and the series may have further members that aren't given here. A pair of members is compared in the methods that have both. The methods disagree on it if two put it in opposite orders, each by more than any stated margin, and it's otherwise too close to tell if one is within that margin. Signs are counted likewise. A percentage is null where the mean size is within the margin. Agreement between methods doesn't show that they're right.", "quantities": [{"quantity": "the reaction's enthalpy at 298 K, in kJ/mol", "methods_and_checks": ["Single points, in Gaussian bases, on PBE0-D3(BJ) structures, with shared vibrational and spin–orbit terms. CCSD(T) is in a triple-zeta basis, with MP2's correction to quadruple zeta. A member may never have been made. The check that follows covers only the members that are marked as within it. On 16 measured enthalpies of reductive elimination (of H2, CH4, SiH4 or a halogen, mostly from groups 13 and 14), ωB97M-V is off by a mean of 11 kJ/mol (3.7%), and passes the marks that were set beforehand."], "members": [{"member": "BMe2(OiPr)", "ωB97M-V": 193.1, "PBE0-D3(BJ)": 195.7, "r²SCAN-D4": 191.5, "ωB97M(2)": 194.5, "CCSD(T)": 197.0}, {"member": "AlMe2(OiPr)", "ωB97M-V": 188.9, "PBE0-D3(BJ)": 189.8, "r²SCAN-D4": 190.6, "ωB97M(2)": 188.6, "CCSD(T)": 193.6}, {"member": "GaMe2(OiPr)", "ωB97M-V": 116.4, "PBE0-D3(BJ)": 120.3, "r²SCAN-D4": 119.8, "ωB97M(2)": 121.9, "CCSD(T)": 125.7}, {"member": "InMe2(OiPr)", "ωB97M-V": 89.5, "PBE0-D3(BJ)": 93.9, "r²SCAN-D4": 95.7, "ωB97M(2)": 96.1, "CCSD(T)": 99.3}], "agreement": {"margin": 4.0, "all methods": {"on_each_member's_sign": {"agree": 4, "disagree": 0}, "on_each_pair's_order": {"agree": 5, "disagree": 0, "too_close_to_tell": 1}}, "PBE0-D3(BJ) against ωB97M-V": {"on_each_member's_sign": {"agree": 4, "disagree": 0}, "on_each_pair's_order": {"agree": 6, "disagree": 0}, "mean_difference": 2.95, "mean_absolute_difference_as_percent_of_the_mean_size": 2.0, "mean_absolute_difference_in_changes_between_members_as_percent_of_their_mean_size": 3.1}, "r²SCAN-D4 against ωB97M-V": {"on_each_member's_sign": {"agree": 4, "disagree": 0}, "on_each_pair's_order": {"agree": 5, "disagree": 0, "too_close_to_tell": 1}, "mean_difference": 2.42, "mean_absolute_difference_as_percent_of_the_mean_size": 2.2, "mean_absolute_difference_in_changes_between_members_as_percent_of_their_mean_size": 6.5}, "ωB97M(2) against ωB97M-V": {"on_each_member's_sign": {"agree": 4, "disagree": 0}, "on_each_pair's_order": {"agree": 6, "disagree": 0}, "mean_difference": 3.3, "mean_absolute_difference_as_percent_of_the_mean_size": 2.3, "mean_absolute_difference_in_changes_between_members_as_percent_of_their_mean_size": 6.5}, "CCSD(T) against ωB97M-V": {"on_each_member's_sign": {"agree": 4, "disagree": 0}, "on_each_pair's_order": {"agree": 5, "disagree": 0, "too_close_to_tell": 1}, "mean_difference": 6.92, "mean_absolute_difference_as_percent_of_the_mean_size": 4.7, "mean_absolute_difference_in_changes_between_members_as_percent_of_their_mean_size": 5.8}}}, {"quantity": "the saddle point's enthalpy over the separate reactants at 298 K, in kJ/mol", "methods_and_checks": ["Single points, in Gaussian bases, on PBE0-D3(BJ) structures, with shared vibrational and spin–orbit terms. CCSD(T) is in a triple-zeta basis, with MP2's correction to quadruple zeta. A member may never have been made. The check that follows covers only the members that are marked as within it. A check on 9 measured activation energies (of β-hydride elimination from alkyls of B, Al and Ga, and of the decay of SiH4, Si2H6 and GeH4) missed its marks, as only 5 gave a saddle in PBE0. With ωB97M-V added for such saddles, 9 of the same cases give one, and ωB97M-V is off by a mean of 10 kJ/mol (6.3%), and most on Si2H6, whose saddle lies under its products. Its changes between like molecules are 83% off, and too few are clear for a verdict."], "members": [{"member": "BMe2(OiPr)", "ωB97M-V": 202.7, "PBE0-D3(BJ)": 200.5, "r²SCAN-D4": 193.6, "ωB97M(2)": 205.9, "CCSD(T)": 209.0}, {"member": "AlMe2(OiPr)", "note": "In enthalpy the saddle lies below the separate products, so parting those takes more than this barrier.", "ωB97M-V": 133.3, "PBE0-D3(BJ)": 130.2, "r²SCAN-D4": 121.5, "ωB97M(2)": 137.6, "CCSD(T)": 142.1}, {"member": "GaMe2(OiPr)", "note": "In enthalpy the saddle lies below the separate products, so parting those takes more than this barrier.", "ωB97M-V": 116.1, "PBE0-D3(BJ)": 111.7, "r²SCAN-D4": 101.0, "ωB97M(2)": 120.1, "CCSD(T)": 121.9}, {"member": "InMe2(OiPr)", "ωB97M-V": 97.6, "PBE0-D3(BJ)": 94.2, "r²SCAN-D4": 84.4, "ωB97M(2)": 101.7, "CCSD(T)": 103.5}], "agreement": {"margin": 4.0, "all methods": {"on_each_member's_sign": {"agree": 4, "disagree": 0}, "on_each_pair's_order": {"agree": 6, "disagree": 0}}, "PBE0-D3(BJ) against ωB97M-V": {"on_each_member's_sign": {"agree": 4, "disagree": 0}, "on_each_pair's_order": {"agree": 6, "disagree": 0}, "mean_difference": -3.27, "mean_absolute_difference_as_percent_of_the_mean_size": 2.4, "mean_absolute_difference_in_changes_between_members_as_percent_of_their_mean_size": 2.1}, "r²SCAN-D4 against ωB97M-V": {"on_each_member's_sign": {"agree": 4, "disagree": 0}, "on_each_pair's_order": {"agree": 6, "disagree": 0}, "mean_difference": -12.3, "mean_absolute_difference_as_percent_of_the_mean_size": 9.0, "mean_absolute_difference_in_changes_between_members_as_percent_of_their_mean_size": 5.8}, "ωB97M(2) against ωB97M-V": {"on_each_member's_sign": {"agree": 4, "disagree": 0}, "on_each_pair's_order": {"agree": 6, "disagree": 0}, "mean_difference": 3.9, "mean_absolute_difference_as_percent_of_the_mean_size": 2.8, "mean_absolute_difference_in_changes_between_members_as_percent_of_their_mean_size": 1.0}, "CCSD(T) against ωB97M-V": {"on_each_member's_sign": {"agree": 4, "disagree": 0}, "on_each_pair's_order": {"agree": 6, "disagree": 0}, "mean_difference": 6.7, "mean_absolute_difference_as_percent_of_the_mean_size": 4.9, "mean_absolute_difference_in_changes_between_members_as_percent_of_their_mean_size": 2.8}}}]}